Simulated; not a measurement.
{"material": "perovskite SrTiO₃ with 1 C for Ti in 4 formula units, stress-free", "wanted": "its permittivity, soft modes and gap, as a capacitor's dielectric", "series": ["perovskite SrTiO₃ with 1 M for Ti in 4 formula units, stress-free: M changes", "perovskite SrTiO₃ with n times 1 C for Ti, in the lowest arrangement found, stress-free: the share changes", "perovskite SrTiO₃ with n times 1 C for Ti, with its cations in a quasi-random order, stress-free: the share changes"], "method": "Plane-wave PAW DFT in VASP 6.6.1 (a patched build, r10), at 0 K and without spin, in a neutral periodic cell, Sr₄Ti₃CO₁₂. It has a cutoff of 600 eV, mostly the GW potentials, a correction for Pulay stress, and 16 k-points, moved a quarter of a step off Γ. The learned potential PET-MAD searched for distortions from 34 shaken starts, and PBEsol relaxed its lowest minimum. Each functional relaxed the atoms and the lattice itself, and went on downhill wherever a vibration at Γ was unstable, alone or with a strain, whose stiffness was taken from the learned potential. So only distortions with this cell's period were tried. Force constants are by central differences: along all 57 directions in PBEsol, and along the soft and polar ones (14 in r²SCAN+rVV10 and 15 in the LDA) in the others, with PBEsol's between the rest. Optical permittivities and Born charges are by perturbation theory, which VASP doesn't have for meta-GGAs. So each permittivity that is labelled r²SCAN+rVV10 has that functional's structure and forces, but PBEsol's optical part and Born charges on that structure. For fields of 1 MV/cm, the atoms are relaxed at fixed strain under the field's forces on their zero-field Born charges, with the symmetry that the field leaves. Gaps are on a finer mesh through Γ. A hybrid's is for the r²SCAN+rVV10 structure, as PBEsol's gap there plus the hybrid's change from it on a coarse mesh. The dielectric-dependent hybrid is PBE0 with its share of exact exchange set to 1 over PBEsol's mean optical permittivity there.", "definitions": "Permittivities are relative and at fixed strain, for one domain with classical ions at 0 K, and have no part from moving walls, hopping defects or carriers. a, b and c are the conventional axes of the ideal perovskite structure, as this cell deforms them. Where it shears them, values along a, b and c are along the three perpendicular directions that lie nearest to them. A mean is a third of the trace. A numerical range is for every force constant being 0.1 eV/Å² stiffer or softer, and a permittivity is given as over a value where a direction that carries a dipole is too flat to resolve. The permittivity between two fields is the change in electric displacement over the change in field, each applied to the relaxed cell. An axis's soft mode is the lowest transverse vibration that gives at least a tenth of the ions' permittivity along it, or else the one that gives most. Where several give about a tenth, a slight change in the forces can change which that is. A negative frequency is an imaginary one. A polar distortion is one that allows a polarisation which the ions on their ideal sites wouldn't, and may be only a dopant's off-centring. Shifts are from the nearest ideal sites, less the anions' mean shift. Their polarisation has no part from the electrons, and includes that of the atoms that move around a dopant or vacancy, which isn't ferroelectricity. Space groups hold within 0.012 Å, and coordinations are Hoppe's effective ones. A cell's framework is the bonds of the cations on Ti's sites, up to 1.3 times each one's mean length. The cell counts as its phase while it keeps most of the ideal framework's bonds, gains few others, and keeps roughly its shape, so it may be tilted, distorted, or rebuilt around a dopant.", "known_errors": ["Against measurements, where the first method is judged by marks that were set beforehand. In these checks alone, a cell with any polar distortion counts as having a 1/ε of 0, since none of the measured crystals is ferroelectric.", "1/ε of titanates and KTaO₃ at room temperature, in r²SCAN+rVV10, PBEsol and the LDA: 5 values are off by a mean 46%, 61% and 32%, or with signs −43%, −61% and −12% (mark 20%). That misses. Scored again afterwards, with each polar cell's own permittivity: 5 values are off by a mean 36%, 42% and 32%, or with signs −33%, −41% and −12%.", "1/ε of rutile, titanates and BaZrO₃ under 50 K, in r²SCAN+rVV10, PBEsol and the LDA: 6 values are off by a mean 32%, 49% and 31%, or with signs −27%, −49% and −2.7% (mark 20%). That misses.", "1/ε between undoped oxides or their axes, in r²SCAN+rVV10, PBEsol and the LDA: 20 changes are off by 23%, 24% and 26% of their mean size (mark 50%); the sign is right in 20, 20 and 20 of 20 (mark 80%). That passes. Scored again afterwards, with each polar cell's own permittivity: 20 changes are off by 24%, 26% and 26% of their mean size; the sign is right in 20, 19 and 20 of 20.", "1/ε with doping or alloying, in rutile, perovskites and MgO, where Al in rutile has only a sign, in r²SCAN+rVV10, PBEsol and the LDA: 7 changes are off by 132%, 122% and 136% of their mean size (mark 50%); the sign is right in 8, 5 and 7 of 10 (mark 80%). That misses. Scored again afterwards, with each polar cell's own permittivity: 7 changes are off by 62%, 72% and 63% of their mean size; the sign is right in 8, 6 and 7 of 10.", "Whether a crystal, alloy or strained film is ferroelectric when cold, in r²SCAN+rVV10, PBEsol and the LDA: it's right in 17, 15 and 17 of 19 (mark 80%). That passes.", "SrTiO₃'s permittivity between ±1 MV/cm at room temperature, from a fit that is probably extrapolated, and which of two directions in rutile a field lowers more, in r²SCAN+rVV10, PBEsol and the LDA: 1 value is off by 39%, 54% and 17%, or with signs 39%, 54% and 17% (mark 30%); the sign is right in 1, 1 and 1 of 1 (mark 100%). That misses.", "Undoped oxides' soft modes at room temperature, in r²SCAN+rVV10, PBEsol and the LDA: 11 values are off by a mean 17%, 27% and 15%, or with signs −14%, −27% and −9% (mark 15%). That misses.", "Undoped oxides' lattice constants at room temperature, in r²SCAN+rVV10, PBEsol and the LDA: 12 values are off by a mean 0.2%, 0.3% and 1.2%, or with signs −0.2%, −0.3% and −1.2% (mark 0.5%). That passes.", "Undoped oxides' optical permittivity, which for the first method is PBEsol's on its structure, in r²SCAN+rVV10, PBEsol and the LDA: 7 values are off by a mean 15%, 16% and 15%, or with signs 15%, 16% and 15% (mark 10%). That misses.", "Undoped oxides' gaps, mostly optical ones, in HSE06, the dielectric-dependent hybrid, r²SCAN+rVV10, PBEsol and the LDA: 18 values are off by a mean 8%, 6%, 29%, 42% and 40%, or with signs −2.6%, 3.0%, −29%, −42% and −40% (mark 10%); 11 changes are off by 38%, 20%, 38%, 48% and 43% of their mean size (mark 50%); the sign is right in 10, 11, 10, 9 and 10 of 11 (mark 80%). That passes.", "Undoped SrTiO₃ is slightly ferroelectric here in r²SCAN+rVV10 and PBEsol, but not in the LDA, so a change that undoes this can raise its permittivity. The real crystal isn't polar even when cold, because of its ions' quantum motion, which is left out here.", "A ferroelectric cell's permittivity is that of one frozen domain. So a dopant or strain that makes it more polar can lower it here, and yet raise it at room temperature, by bringing the Curie point nearer. No such permittivity has a check against measurements.", "A finer k-mesh moved a soft mode's force constant by up to 0.1 eV/Å² in rutile, anatase and SrTiO₃, which is about 3% of a permittivity of 100, and 30% of one of 1,000. Equivalent axes can differ by as much. Four cases were repeated whole on finer meshes, which moved their gaps by under 1%.", "In the first 63 repeats in Quantum ESPRESSO, with other potentials, PBEsol's 1/ε differed by a median 3%. Soft crystals differed more: KTaO₃'s permittivity was about 330 here and 2,500 there, and BaO's 109 and 75.", "A doped cell is one arrangement, and not an average over them. So the arrangement, and the cell's shape, can decide the sign of a change, and of a trend with the share.", "The learned potential slightly favours polar forms. Of the first 135 cells that were searched again from another seed, two ended lower, by 1 and 4 meV per formula unit. "], "doubts": ["Some of these results are doubtful; see the notes after them."], "static_permittivity_along_a_b_c": {"r²SCAN+rVV10": [52.6, 71.7, 32.8], "PBEsol": [54.4, 98.4, 35.3], "LDA": [47.2, 58.3, 29.4]}, "mean_static_permittivity": {"r²SCAN+rVV10": 52.3, "PBEsol": 62.7, "LDA": 45.0}, "principal_static_permittivities": {"r²SCAN+rVV10": [32.7, 51.5, 72.8], "PBEsol": [35.2, 54.3, 98.7], "LDA": [29.4, 46.9, 58.6]}, "optical_permittivity_along_a_b_c": {"PBEsol on the r²SCAN+rVV10 structure": [4.74, 4.79, 4.62], "PBEsol": [4.72, 4.79, 4.62], "LDA": [4.82, 4.86, 4.68]}, "along b (the most polarisable axis in PBEsol)": {"static_permittivity's_numerical_range": {"r²SCAN+rVV10": [66.4, 79.6], "PBEsol": [87.9, 116], "LDA": [54.4, 64.1]}, "permittivity_between_fields_of_±1_MV_per_cm": {"r²SCAN+rVV10": 64.9, "PBEsol": 79.1, "LDA": 55.4}, "polarisation_gained_in_each_field_uC_per_cm2": {"r²SCAN+rVV10": [5.3, 6.02], "PBEsol": [6.7, 7.13], "LDA": [4.62, 5.01]}, "energy_stored_in_each_field_J_per_cm3": {"r²SCAN+rVV10": [2.48, 2.9], "PBEsol": [2.94, 3.23], "LDA": [2.23, 2.47]}}, "soft_mode_along_a_b_c_per_cm": {"r²SCAN+rVV10": [67, 67, 188], "PBEsol": [70, 58, 146], "LDA": [74, 64, 207]}, "its_share_of_the_ions'_permittivity": {"r²SCAN+rVV10": [0.12, 0.25, 0.11], "PBEsol": [0.31, 0.35, 0.11], "LDA": [0.22, 0.21, 0.2]}, "the_cell's_lowest_and_highest_optical_vibration_per_cm": {"PBEsol": [58, 1415]}, "gap_eV": {"r²SCAN+rVV10": 2.66, "PBEsol": 2.3, "LDA": 2.27, "HSE06": 3.84, "dielectric-dependent hybrid": 4.23}, "dielectric-dependent_hybrid's_share_of_exact_exchange": 0.212, "space_group": {"r²SCAN+rVV10": "P1, with a polar distortion", "PBEsol": "P1, with a polar distortion", "LDA": "P1, with a polar distortion"}, "a_b_c_A": {"r²SCAN+rVV10": [3.928, 3.937, 3.908], "PBEsol": [3.932, 3.934, 3.899], "LDA": [3.877, 3.89, 3.858]}, "angles_deg": {"r²SCAN+rVV10": [87.9, 88.8, 88.7], "PBEsol": [87.8, 88.7, 88.7], "LDA": [87.9, 88.8, 88.7]}, "volume_per_formula_unit_A3": {"r²SCAN+rVV10": 60.35, "PBEsol": 60.24, "LDA": 58.11}, "mean_polar_shift_of_Ti_along_a_b_c_A": {"r²SCAN+rVV10": [-0.138, -0.063, -0.103], "PBEsol": [-0.148, -0.066, -0.102], "LDA": [-0.122, -0.065, -0.1]}, "polarisation_of_the_ions'_shifts_by_formal_charges_uC_per_cm2": {"r²SCAN+rVV10": 54.3, "PBEsol": 55.4, "LDA": 54.7}, "mean_angle_at_the_anions_that_join_octahedra_deg": {"r²SCAN+rVV10": 159.8, "PBEsol": 158.8, "LDA": 159.0}, "what_explains_them_in_r²SCAN+rVV10": {"by_element": {"Sr": {"mean_bond_A": 2.697, "shortest_bond_A": 2.447, "coordination": 10.0, "largest_shift_A": 0.46, "mean_PBEsol_born_charge_along_a_b_c_e": [2.58, 2.55, 2.58]}, "C": {"mean_bond_A": 1.289, "shortest_bond_A": 1.285, "coordination": 3.0, "largest_shift_A": 1.15, "mean_PBEsol_born_charge_along_a_b_c_e": [2.93, 2.1, 2.53]}, "Ti": {"mean_bond_A": 1.889, "shortest_bond_A": 1.706, "coordination": 4.6, "largest_shift_A": 0.25, "mean_PBEsol_born_charge_along_a_b_c_e": [5.28, 5.63, 5.16]}, "O": {"largest_shift_A": 0.58, "mean_PBEsol_born_charge_along_a_b_c_e": [-2.42, -2.43, -2.36]}}, "framework's_bonds": {"ideal": 24, "lost": 4, "new": 0}, "valence_edge": {"over_the_mean_potential_at_the_oxygen_cores_eV": 122.45, "elements'_shares": {"O": 0.97}}, "conduction_edge": {"over_the_mean_potential_at_the_oxygen_cores_eV": 125.12, "elements'_shares": {"Ti": 0.94}}}, "changes": {"from": "perovskite SrTiO₃, stress-free", "1000 over the mean static permittivity": {"r²SCAN+rVV10": 17.6, "PBEsol": 12.8, "LDA": 20.7, "methods_agree_on_the_sign": "yes"}, "the permittivity between fields of ±1 MV/cm along the most polarisable axis": {"r²SCAN+rVV10": -174.1, "PBEsol": -187.9, "LDA": -139.6, "methods_agree_on_the_sign": "yes"}, "the gap, in eV": {"r²SCAN+rVV10": 0.28, "PBEsol": 0.18, "LDA": 0.29, "HSE06": 0.35, "dielectric-dependent hybrid": 0.81, "methods_agree_on_the_sign": "yes"}}, "r²SCAN+rVV10_structure": {"cell_A": [[3.973, 3.981, 0.113], [3.882, -3.89, -0.031], [-0.081, -0.144, -7.814]], "fractional_positions": {"Sr": "0.0172 0.9840 0.5065; 0.9928 0.0150 0.0062; 0.4996 0.4901 0.4972; 0.4372 0.4930 0.9984", "C": "0.8585 0.5375 0.8254", "Ti": "0.9907 0.4917 0.2663; 0.4784 0.9874 0.7505; 0.5100 0.9935 0.2473", "O": "0.0068 0.4541 0.4834; 0.9874 0.5419 0.9656; 0.2506 0.2029 0.7601; 0.5451 0.0301 0.4984; 0.2463 0.2416 0.2248; 0.5279 0.9613 0.9955; 0.3129 0.7237 0.7200; 0.2635 0.7454 0.2520; 0.7537 0.3393 0.7798; 0.8122 0.7400 0.7454; 0.7407 0.2651 0.2160; 0.7686 0.7624 0.2610"}}, "notes_on_the_results": {"doubts": ["In r²SCAN+rVV10, PBEsol and the LDA the cell is polar, so its permittivity may be a frozen ferroelectric's, and far from that at room temperature."]}, "run_times": ["a search with the learned potential PET-MAD (20 atoms): 132 s on 16 vCPUs (AMD EPYC).", "PBEsol relaxation in VASP, 2 runs (20 atoms): 248 to 287 s each on 16 vCPUs (AMD EPYC).", "PBEsol forces on displaced atoms in VASP, 7 runs (20 atoms): 589 to 1,105 s each on 16 vCPUs (AMD EPYC, Intel Xeon).", "r²SCAN+rVV10 relaxation in VASP (20 atoms): 924 s on 16 vCPUs (AMD EPYC).", "PBEsol permittivity and Born charges by perturbation theory in VASP, 2 runs (20 atoms): 430 to 658 s each on 16 vCPUs (AMD EPYC).", "r²SCAN+rVV10 forces on displaced atoms in VASP, 6 runs (20 atoms): 623 to 934 s each on 16 vCPUs (AMD EPYC).", "r²SCAN+rVV10 relaxation under constant forces in VASP, 2 runs (20 atoms): 793 to 1,076 s each on 16 vCPUs (AMD EPYC).", "r²SCAN+rVV10 levels on a fine mesh in VASP (20 atoms): 267 s on 16 vCPUs (AMD EPYC).", "PBEsol relaxation under constant forces in VASP, 2 runs (20 atoms): 170 to 235 s each on 16 vCPUs (AMD EPYC, Intel Xeon).", "PBEsol levels on a fine mesh in VASP, 2 runs (20 atoms): 131 to 175 s each on 16 vCPUs (AMD EPYC).", "LDA relaxation in VASP (20 atoms): 307 s on 16 vCPUs (AMD EPYC).", "LDA forces on displaced atoms in VASP, 4 runs (20 atoms): 118 to 755 s each on 16 vCPUs (AMD EPYC, Intel Xeon).", "LDA permittivity and Born charges by perturbation theory in VASP (20 atoms): 706 s on 16 vCPUs (AMD EPYC).", "LDA relaxation under constant forces in VASP, 2 runs (20 atoms): 164 to 278 s each on 16 vCPUs (AMD EPYC).", "LDA levels on a fine mesh in VASP (20 atoms): 162 s on 16 vCPUs (AMD EPYC).", "HSE06 single point in VASP (20 atoms): 425 s on 32 vCPUs (AMD EPYC).", "dielectric-dependent hybrid single point in VASP (20 atoms): 250 s on 32 vCPUs (Intel Xeon)."]}